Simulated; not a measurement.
{"formula": "Mn2RuIr", "space_group": "P4/mmm", "property": "plasma frequency and Fermi velocity", "method": {"name": "r²SCAN", "program": "The DFT code and BoltzTraP2 26.3.1", "known_error": "In our tests on 28 metals, its plasma frequencies missed the measured ones by 13% in the median and were mostly too high, most of all in the magnets Fe and FeSn, at 1.7 and 2.6 times the measured."}, "notes": ["BoltzTraP2 interpolated the bands from 595 irreducible k-points. The sums over the Fermi surface are at 300 K, without spin–orbit coupling. The plasma frequency is Drude's, unscreened. All electrons are taken to have one mean free path λ, which isn't calculated. Correlations that make electrons heavier are left out.", "These are the figures of the magnetic order that is given, and can change much with that order.", "The remaining notes are on the crystal's structure and ground state.", "r²SCAN can give a metal moments that are too large, or that the real one lacks, and can choose the wrong order.", "r²SCAN's large moments on Mn made several metals' volumes over 5% too large in our tests."], "caution": "The crystal's structure or ground state is in some doubt; see the notes after the results.", "values": {"plasma_frequency_eV": 5.59, "rms_fermi_velocity_1e5_m_per_s": 4.8, "resistivity_times_mean_free_path_1e-16_ohm_m2": 8.32, "lowest_plasma_frequency_eV": 4.47, "highest_plasma_frequency_eV": 6.07, "resistivity_times_mean_free_path_along_best_axis_1e-16_ohm_m2": 7.16, "resistivity_times_mean_free_path_along_worst_axis_1e-16_ohm_m2": 12.3}, "structure": {"cell": {"a": 3.846, "c": 3.631}, "sites": [["Mn", "2e", 0, 0.5, 0.5], ["Ru", "1a", 0, 0, 0], ["Ir", "1c", 0.5, 0.5, 0]], "relaxed_in": "r²SCAN", "starting_structure": "a calculated one from the Open Quantum Materials Database"}, "ground_state": {"method": "r²SCAN", "program": "dft", "energy_above_hull_meV_per_atom": 12, "magnetic_order": "antiferromagnetic"}, "notes_on_the_results": {"notes": ["The plasma frequency is 6.07 eV in the ab plane and 4.47 along c, with a root mean square of 5.59. On their own k-mesh, these sums have 0.70 states per eV and atom at the Fermi level.", "The resistivity times λ is 7.16 × 10⁻¹⁶ Ω m² in the ab plane and 12.3 along c, with a harmonic mean of 8.32.", "The remaining notes are on the crystal's structure and ground state.", "The crystal's relaxation moved far from the starting structure.", "The crystal's relaxation began in space group Pmm2 with 4 atoms in the primitive cell, and ended within 0.03 Å of the higher symmetry of space group P4/mmm."]}, "run_times": {"this_property": ["r²SCAN single point with band energies, 3 runs (4 atoms, 3,744 k-points, spin-polarised): from 15 s (bands at 595 k-points) to 18 s (bands at 320 k-points) on 16 vCPUs (AMD EPYC), summing to 49 s.", "BoltzTraP2, band interpolation and Boltzmann transport, 2 runs (4 atoms, 10 bands): 10 s (225 irreducible k-points) and 17 s (595 irreducible k-points) on 4 vCPUs (AMD EPYC).", "Together these used 15 vCPU-minutes."]}}